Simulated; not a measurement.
{"reaction": "RhCp(cod) → Rh(cod) + Cp", "what": "Loss of Cp from (1,5-cyclooctadiene)(cyclopentadienyl)rhodium as a radical, in the gas", "ligands": {"Cp": "cyclopentadienyl", "cod": "1,5-cyclooctadiene"}, "about": "Each species is calculated as one uncharged molecule in vacuum, in its lowest form found, whatever its form in a real solid, liquid or vapour. Molecules are chosen to fill series, and some have never been made.", "series": ["Loss of Cp from MCp(cod) as a radical, in the gas", "Loss of X from Rh(cod)X as a radical, in the gas", "Loss of Cp from RhCpZ (Z neutral) as a radical, in the gas"], "method": {"program": "The DFT code, in Gaussian basis sets, with all electrons and scalar relativity (X2C).", "structures": "Shapes, conformers and spins were searched with the learned potential OrbMol-v2. The lowest few of each spin were then relaxed in PBE0-D3(BJ), which also gave the harmonic vibrations. That used x2c-TZVPPall on C and H, and the energies' basis on other atoms.", "energies": "Single points on those structures, each with a search for lower electronic states, in x2c-TZVPPall (quadruple zeta from K on) with added diffuse functions, and with no counterpoise correction. Open shells are unrestricted, and so is a singlet where that lowers it. Each species has the spin that is lowest in ωB97M-V, which is the main method. ωB97M(2) is a double hybrid. Its second-order term can fail badly for a partly filled d shell, above all in the first row.", "CCSD(T)": "On restricted Hartree–Fock orbitals, in x2c-TZVPPall, plus MP2's change on going to x2c-QZVPPall with added diffuse functions. Hf to Hg instead have cc-pwCVTZ-PP and cc-pwCVQZ-PP, with core potentials. The valence is correlated, with any shells just under it, and the rest is frozen. It isn't extrapolated to a complete basis.", "thermal_terms": "An ideal gas at 1 bar, of rigid rotors with PBE0-D3(BJ)'s unscaled harmonic vibrations. The entropy of modes under about 100 cm⁻¹ is damped by Grimme's formula. Only one conformer counts, so entropies and free energies of floppy molecules are rough. All the methods share these terms, and the spin–orbit shift.", "charges_and_bond_orders": "Intrinsic charges and spin populations come from the DFT code's own form of intrinsic atomic orbitals, and bond orders are Wiberg–Mayer indices in similar orbitals.", "spin_orbit_coupling": "Its shift is that of self-consistent two-component PBE0, in a triple-zeta basis with spin–orbit core potentials on heavy atoms. A light degenerate radical has its first-order lowering instead, and a free F, Cl or Br atom has its hydride's shift plus that lowering (an atom's from the DFT code's built-in PBE atom)."}, "check_against_measurements": "This reaction counts as unchecked, as the check had too few cases like it. On 30 measured transition metals' bond enthalpies (nearly all to F, Cl or methyl, and none of them to Zr or Hf), ωB97M-V is off by a mean of 18 kJ/mol (4.8%), and passes the marks that were set beforehand.", "check_of_the_search": "Of 139 random reactions that were searched again, with 2.5 times the effort and other random starts, 0 of 263 species and 2 of 32 saddles came out over 4 kJ/mol lower. The largest fall in a barrier was 41 kJ/mol (13%). The reaction enthalpies moved by a mean of 0.1 kJ/mol (0.04%). That leaves out 1 whose repeat hadn't ended.", "doubts": ["Some of these results are doubtful; see the notes after them."], "products_less_reactants": {"enthalpy_at_298_K_kJ_per_mol": {"ωB97M-V": 388.5, "PBE0-D3(BJ)": 381.9, "r²SCAN-D4": 382.6, "ωB97M(2)": 436.0, "CCSD(T)": 416.5}, "agreement": "The 5 values agree on its sign. They span 54 kJ/mol, or 14% of ωB97M-V's.", "its_parts_kJ_per_mol": {"ωB97M-V electronic energy": 406.2, "spin–orbit shift": -0.3, "PBE0-D3(BJ) zero-point energy": -22.1, "heating to 298 K": 4.7}, "PBE0-D3(BJ)_entropy_at_298_K_J_per_mol_K": 207, "ωB97M-V_Gibbs_energy_at_1_bar_kJ_per_mol": {"298 K": 327, "500 K": 284, "700 K": 242}, "D3(BJ)_dispersion's_part_of_PBE0's_value_kJ_per_mol": 22.7}, "the_broken_bond_in_PBE0-D3(BJ)": {"ligand": "Cp", "binds": "by 5 of its 5 possible donor atoms", "distances_Å": {"Rh–C": [2.209, 2.234, 2.256, 2.276, 2.283]}, "sum_of_those_bonds'_orders": 1.06, "ligand's_intrinsic_charge_e": -0.4, "ligand's_Bader_charge_e": -0.27, "electronic_energy_to_part_the_unrelaxed_fragments_kJ_per_mol": 424, "their_relaxation_afterwards_kJ_per_mol": {"the rest": -11, "the ligand": -13}}, "ceilings_on_the_rate": {"method": "A rough ceiling, as no path was searched: the equilibrium constant, times the rate at which the two products would rejoin if every collision of hard spheres 5 Å across did so, and at most kT/h. A barrier to rejoining, a change of spin or the need to line up makes the real rate lower, perhaps by powers of ten. It's the forward rate alone, in the high-pressure limit, so a small molecule at a reactor's pressure can be far slower, and a surface far faster. The rates aren't checked against measurements, and an error of 10 kJ/mol changes one 8-fold at 300 °C. The methods share their entropies, whose error can be tenfold too, and isn't in the spread.", "200 °C": {"log10_of_the_rate_per_s": {"ωB97M-V": -22.3, "PBE0-D3(BJ)": -21.5, "r²SCAN-D4": -21.6, "ωB97M(2)": -27.5, "CCSD(T)": -25.4}, "spread_across_methods_in_powers_of_ten": 6.0, "in_ωB97M-V": {"set_by": "the products' parting", "ΔH_kJ_per_mol": 389, "log10_of_the_prefactor_of_exp(−ΔH/RT)_per_s": 20.6}}, "300 °C": {"log10_of_the_rate_per_s": {"ωB97M-V": -14.8, "PBE0-D3(BJ)": -14.2, "r²SCAN-D4": -14.3, "ωB97M(2)": -19.1, "CCSD(T)": -17.4}, "spread_across_methods_in_powers_of_ten": 4.9, "in_ωB97M-V": {"set_by": "the products' parting", "ΔH_kJ_per_mol": 388, "log10_of_the_prefactor_of_exp(−ΔH/RT)_per_s": 20.6}}, "400 °C": {"log10_of_the_rate_per_s": {"ωB97M-V": -9.6, "PBE0-D3(BJ)": -9.0, "r²SCAN-D4": -9.1, "ωB97M(2)": -13.2, "CCSD(T)": -11.7}, "spread_across_methods_in_powers_of_ten": 4.2, "in_ωB97M-V": {"set_by": "the products' parting", "ΔH_kJ_per_mol": 387, "log10_of_the_prefactor_of_exp(−ΔH/RT)_per_s": 20.5}}}, "species": [{"species": "RhCp(cod)", "name": "(1,5-cyclooctadiene)(cyclopentadienyl)rhodium", "formula": "C13H17Rh", "spin": "singlet", "spins_tried": ["singlet", "triplet"], "starts_relaxed": {"by the learned potential": 54, "by DFT, until clearly higher": 4}, "in_PBE0-D3(BJ)": {"bonds_to_the_centre": [{"ligand": "Cp", "count": 1, "binds": "by 5 of its 5 possible donor atoms", "distances_Å": {"Rh–C": [2.209, 2.234, 2.256, 2.276, 2.283]}, "sum_of_those_bonds'_orders": 1.06, "ligand's_intrinsic_charge_e": -0.4}, {"ligand": "cod", "count": 1, "binds": "by 4 of its 4 possible donor atoms", "distances_Å": {"Rh–C": [2.097, 2.098, 2.104, 2.111]}, "sum_of_those_bonds'_orders": 2.04, "ligand's_intrinsic_charge_e": -0.32}], "angles_degrees": {"Cp–Rh–cod": [179]}, "centre's_charge_e": {"intrinsic": 0.72, "Bader": 0.48}, "dipole_moment_D": 0.09, "highest_filled_level_eV": -5.48, "orbital_gap_eV": 5.19, "zero_point_energy_kJ_per_mol": 702.2, "entropy_at_298_K_J_per_mol_K": 459, "strongest_harmonic_infrared_bands_[cm⁻¹,km/mol]": [[801, 80], [3004, 135], [3061, 102], [3096, 57], [3151, 68]], "atoms_Å": "Rh 0.000 0.000 0.000; C 1.344 -1.582 -0.951; C 0.639 -2.134 0.165; C 1.062 -1.471 1.342; C 1.952 -0.440 0.937; C 2.159 -0.544 -0.475; H 1.249 -1.901 -1.977; H -0.056 -2.958 0.118; H 0.746 -1.686 2.349; H 2.449 0.258 1.593; H 2.807 0.083 -1.068; C -2.108 1.855 1.219; C -2.811 0.530 0.933; C -2.076 -0.290 -0.097; C -1.618 0.205 -1.340; C -1.869 1.627 -1.805; C -0.701 2.545 -1.454; C 0.022 2.086 -0.212; C -0.610 1.745 1.006; H -2.305 2.163 2.247; H -2.507 2.653 0.588; H -3.855 0.690 0.632; H -2.846 -0.058 1.853; H -2.286 -1.355 -0.047; H -1.499 -0.525 -2.135; H -2.800 1.995 -1.367; H -2.030 1.631 -2.886; H 0.019 2.533 -2.275; H -1.030 3.588 -1.351; H 1.050 2.434 -0.143; H -0.009 1.845 1.905"}}, {"species": "Rh(cod)", "name": "(1,5-cyclooctadiene)rhodium", "formula": "C8H12Rh", "spin": "doublet", "⟨S²⟩_in_ωB97M-V": 0.755, "spins_tried": ["doublet", "quartet"], "starts_relaxed": {"by the learned potential": 46, "by DFT, until clearly higher": 3}, "in_PBE0-D3(BJ)": {"bonds_to_the_centre": [{"ligand": "cod", "count": 1, "binds": "by 4 of its 4 possible donor atoms", "distances_Å": {"Rh–C": [2.103, 2.104, 2.114, 2.114]}, "sum_of_those_bonds'_orders": 2.13, "ligand's_intrinsic_charge_e": -0.33}], "centre's_charge_e": {"intrinsic": 0.33, "Bader": 0.21}, "centre's_intrinsic_spin_population": 0.81, "dipole_moment_D": 0.4, "highest_filled_level_eV": -4.47, "orbital_gap_eV": 3.42, "zero_point_energy_kJ_per_mol": 474.7, "entropy_at_298_K_J_per_mol_K": 380, "strongest_harmonic_infrared_bands_[cm⁻¹,km/mol]": [[3010, 93], [3062, 80], [3096, 35], [3113, 35], [3131, 55]], "atoms_Å": "Rh 0.000 0.000 0.000; C 2.752 0.582 0.831; C 1.909 1.163 1.984; C 0.442 0.798 1.907; C -0.519 1.597 1.267; C -0.225 2.876 0.525; C 0.980 2.790 -0.433; C 1.177 1.416 -1.039; C 2.004 0.435 -0.469; H 3.103 -0.412 1.118; H 3.654 1.194 0.697; H 2.321 0.809 2.931; H 2.005 2.251 2.006; H 0.081 0.111 2.671; H -1.553 1.482 1.590; H -0.075 3.708 1.225; H -1.118 3.128 -0.052; H 1.893 3.085 0.087; H 0.843 3.522 -1.232; H 0.975 1.332 -2.105; H 2.393 -0.333 -1.137"}}, {"species": "Cp", "name": "cyclopentadienyl radical", "formula": "C5H5", "smiles": "[CH]1C=CC=C1", "spin": "doublet", "⟨S²⟩_in_ωB97M-V": 0.767}], "notes_on_the_results": {"doubts": ["ωB97M-V's reaction energy is 28 kJ/mol below CCSD(T)'s 434 (both electronic), so the main value is unsure.", "The reaction energy by ωB97M(2) lies 48 kJ/mol outside the range of ωB97M-V, PBE0-D3(BJ) and r²SCAN-D4. Either side may be wrong, as where one determinant describes a species badly."]}, "run_times": ["search over shapes, conformers and spins, with the learned potential OrbMol-v2, 3 runs (10 to 31 atoms): 20 to 250 s each on 4 vCPUs (AMD EPYC).", "PBE0-D3(BJ) relaxations and vibrations, in the DFT code (31 atoms): 499 s on 16 vCPUs (AMD EPYC).", "single points in four functionals, with PBE0's charges and bond orders, in the DFT code (31 atoms): 318 s on 16 vCPUs (AMD EPYC).", "PBE0-D3(BJ) relaxations and vibrations, in the DFT code (21 atoms): 564 s on 8 vCPUs (AMD EPYC).", "single points in four functionals, with PBE0's charges and bond orders, in the DFT code (21 atoms): 343 s on 8 vCPUs (AMD EPYC).", "PBE0-D3(BJ) relaxations and vibrations, in the DFT code (10 atoms): 28 s on 4 vCPUs (AMD EPYC).", "single points in four functionals, with PBE0's charges and bond orders, in the DFT code (10 atoms): 54 s on 4 vCPUs (AMD EPYC).", "PBE0 single points without and with spin–orbit coupling, in the DFT code (31 atoms): 21 s on 16 vCPUs (AMD EPYC).", "CCSD(T) in a triple-zeta basis, and MP2 in a quadruple-zeta one, in the DFT code, 2 runs (21 to 31 atoms): 109 to 117 s each on one H200.", "PBE0 single points without and with spin–orbit coupling, in the DFT code (21 atoms): 114 s on 8 vCPUs (AMD EPYC).", "PBE0 single points without and with spin–orbit coupling, in the DFT code (10 atoms): 14 s on 4 vCPUs (AMD EPYC).", "CCSD(T) in a triple-zeta basis, and MP2 in a quadruple-zeta one, in the DFT code (10 atoms): 66 s on 8 vCPUs (AMD EPYC).", "PBE0-D3(BJ) single points of the two unrelaxed fragments, in the DFT code (21 atoms): 18 s on 8 vCPUs (AMD EPYC)."]}